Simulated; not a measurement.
{"film": "Mo", "face": "Mo(321)", "precursor": "Mo(PhEt)2", "co_reactants": ["H2"], "abbreviations": {"PhEt": "ethylbenzene, C8H10"}, "about": "A calculated cycle of thermal atomic layer deposition (ALD), in growth on one face of the film itself, so it says nothing of nucleation on another material. Its values are calculated, and use a measurement only where they say so. The precursor and the process may never have been tried, and volatility wasn't calculated. * marks an adsorbed species, (g) a gas and (s) a solid. Formulas show which atoms are joined, and no multiple bonds.", "caveat": "In rev-vdW-DF2's tests of this slab with Cl, CO and an adatom, a finer k-mesh than the energies' moved an energy of adsorption by up to 0.02 eV (0.9%), a wider cell (where the site was the same) by 0.010 eV (0.5%), and more held layers by 0.007 eV (0.4%), where the percentages are of those energies' mean size.", "series": ["Thermal ALD on Mo(321) with H2, in which the metal's precursor changes", "Thermal ALD on Mo(321) from Mo(PhEt)2, in which the co-reactant changes", "Thermal ALD from Mo(PhEt)2 and H2, in which the film or its face changes"], "conditions": "Mo(PhEt)2 at 10 Pa for 2 s, then H2 at 100 Pa for 10 s, each followed by 5 s in vacuum.", "method": {"slab": "The slab was cut from the crystal at rev-vdW-DF2's lattice (a = 3.149 Å), and is 8.2 Å thick, with its lowest 45% of atoms held. It has narrow (110) terraces, between close-packed steps.", "dft": "Plane-wave PAW DFT in our DFT code. Each adsorbed fragment and each step was calculated alone on a slab about 11 to 14 Å wide. Learned potentials proposed poses and paths, and rev-vdW-DF2 gave the structures and the adsorbates' harmonic vibrations. r²SCAN+rVV10, optB88-vdW and RPBE are single points on those. optB88-vdW is close kin to rev-vdW-DF2, so their agreement shows little. RPBE has no dispersion, and can leave a molecule unbound on those structures, which acts as a false barrier to its landing, so its kinetics means little for bulky precursors.", "network": "The steps were listed by rule: the loss of each ligand, the scissions of small fragments, chosen transfers of H and of ligands, and the ways to volatile products. A step outside that list may be faster. A metal complex or silane that any of our cycles doses is taken only in the pose in which it lands, even where a step makes it on the face. Some have a form that is lower by 0.2 to about 2 eV, so such a step can be far too slow. A larger ligand breaks down only by the one or two routes that a rough search with the learned potential PET-MAD found easiest, and takes H in one order. That choice matters: for one Ru precursor, adding other cycles' carbon fragments cut the growth 7 to 600 times, and the precursor's own deposition thousands of times.", "rates": "Harmonic transition-state theory, on the adsorbates' own modes less a saddle's lowest, with those under 50 cm⁻¹ raised to that, and ideal gases with their full entropy. There's no tunnelling, and equivalent paths count once. Diffusion and a molecule's landing in its adsorbed state are assumed to have no barrier. An atom joins or leaves a solid, with no barrier, as a bare adatom. On a flat face a lone one usually lies well above the solid, so the last ligand may leave more easily at a real step or island. A metal atom can also do so with one of the face's O, as at a kink, and in a further run with one halogen. Either can give etching, which may or may not be real. Where DFT's layers of a compound film's own elements, or of Al or Zn, gather into islands, atoms also pass straight between those and the solids, which can speed etching as well as growth, though a step's values are a lone adatom's. Other atoms first have to leave theirs.", "simulation": "Our own mean-field rate equations, with 15 sites a nm² and nothing fitted to measurements, ran from the clean face for up to 100 cycles. Residues can go on building up for thousands, so even a growth that isn't marked as still changing may later fall, or stop. By-products never return, one with a metal, Si or B but no C or H leaves no faster than its vapour pressure in that functional allows (where it isn't also a reactant, and the calculated solids and 100 Pa of O2 can make it up; RPBE's is often many powers of ten above the others', and can give false etching), and the face keeps its structure. In a cycle, residues stay on top and block the face, and a solid that their chemical potentials favour is only noted. The precursor was also run by itself, on the steps that all its cycles on this face share, and once more with its metal's carbides, nitrides, oxides and phosphides free to grow and one atomic layer of the film within reach. Any carbon of its own can also become graphite, with no barrier, in a third such run, and in no other. In those three its own O, and its N except on a nitride, are crowded as its other fragments are. No other solid has a surface of its own, so the model can miss the growth of an oxide that ends a real window. The cycles ended sooner only where they repeated exactly, or were very slow to integrate. Any others are marked as still changing if their deposit varied by over 5% plus 0.005 atoms a nm² in the last 30, unless they swing. A swing's mean can depend on the time steps. Bare foreign adatoms that are under 1e-20 a site name no solid, unless the face also holds islands of them, or bare carbon chains.", "crowding": "A fragment's binding weakens as in DFT's layers of it, or of one with the same two or more atoms other than H, and steeply beyond the densest, which a small cell can make too sharp for a large ligand. Any other, and NH3, is raised by the layer's spreading pressure times its van der Waals footprint, and if it's volatile by at most its binding. Any attraction in DFT's layers is left out, unless single atoms gather into islands. A gas with a calculated vapour pressure counts as volatile above 1e-4 Pa, a sharp switch that can itself start or stop the growth. Only this cycle's own layers lend their curves, so another cycle on this face may crowd the same fragment differently. A molecule that may lie on top of the layer takes almost no room, so one that evaporates slowly can pile up past a layer. A metal complex's saddle is raised as its reactants are, and any other by the mean of its two sides. There are no hydrogen bonds between unlike species, so NH3 and H2O are hindered too much. In 5678 of our rev-vdW-DF2 calculations of a fragment or a saddle in a layer of another, made after this rule was chosen, the mean rise was 0.52 eV, and 0.80 eV by this rule, whose mean error was 0.50 eV (77% of the rises' mean size). 40% of those layers were of O, CO, Cl or F, and 75% on pure metals. A full layer can jam, since a step's products need their whole size in it, which can give a false lack of growth. Growth can be very sensitive to those sizes: making one residue 7% smaller cut one cycle's a hundredfold, and giving fragments that differ only in H their own sizes, in place of one, moved some onsets by over 200 K, in several functionals alike. The model also assumes that H crowds only H, that bare metal atoms crowd only each other, that a co-reactant's own O, N, halogen, Si, B, Al or Zn species crowd only each other (but for O beside a halide or oxide precursor), and that all the rest crowd each other. In DFT's layers those groups do crowd each other. The assumption stands in for a real layer's defects and for reactions on top of it, so the groups' amounts can add up to more than a real face holds. One further run has a single group. Where a layer was calculated in two cells, and its lone fragment binds more strongly in the wider one than in the narrower, that gain is left out, as is any smaller repulsion."}, "checks_against_measurements": ["This model missed our pass mark against published processes (70% of each outcome right, and temperatures within 50 K, better than guessing their median and 75% in order). So did an earlier version, whose cases guided its changes. It ran at its own doses, on flat faces, and is fitted to no case, but wasn't built blind to any. Growth counted, self-limited or not, at any temperature that the paper tried, unless one foreign solid stayed favoured. The figures are rev-vdW-DF2's. Its new cases are too few for a pass. Of 6 processes that grew the metal, it grew it in 3, but all of those are just old cases with one more dose. In 6 that grew an oxide or a nitride, it grew no metal, but nothing else either. For 7 precursors, its temperatures of decomposition were a mean 219 K from the published ones (42% of the absolute temperature; +162 K with its sign), or 120 K (23%; +40 K) if their carbon can become graphite, against 85 K for guessing their median. Many of the published ones are only upper bounds, and one is disputed. On the old cases, which are no test of the changes, it grew the metal in 19 of the 24 that did (RPBE in 4, and rev-vdW-DF2 in 2 if every adsorbate crowds every other), and wrongly in 3 of the 11 that didn't. It was off by 78 K (16%; +58 K) in 18 lowest reported temperatures of growth, against 47 K for guessing, and by 267 K (50%; +255 K) in 8 of decomposition, or 126 K (24%; +37 K) with graphite, against 86 K. Temperatures outside 50 to 650 °C count as those ends, and without graphite 9 of the 15 precursors didn't decompose below 650 °C. Most of the processes that grew the metal burn the ligands of Ru, Rh or Ir, and none confirms the model's growth from a chloride, or of a silicide or an aluminide.", "Against the tabulated enthalpies of 26 whole reactions of 12 precursors (halides, carbonyls and RuO₄), for each molecule of precursor, the mean absolute error was 1.57 eV (47% of the mean size) in rev-vdW-DF2, 1.59 (47%) in r²SCAN+rVV10, 1.94 (57%) in optB88-vdW and 1.76 (52%) in RPBE. Every one was too far uphill in every method, so the methods' spread doesn't show this error. VASP repeated three of them in all but RPBE, and was a further 0.05 to 0.36 eV uphill (2% to 13% of the error). In rev-vdW-DF2, 93 differences between them of over 0.3 eV (5.1 on average) were 15% off, and 95% had the right sign. So rev-vdW-DF2 missed our pass mark (0.5 eV and 15%). For 3 that burn two precursors' ligands, the mean absolute error was 5.53 eV (8.9% of the mean size) in rev-vdW-DF2, 4.46 (7.1%) in r²SCAN+rVV10, 5.67 (9.1%) in optB88-vdW and 4.88 (7.8%) in RPBE. So rev-vdW-DF2 missed our pass mark (the same).", "Against 15 barriers of small molecules on Ru, Rh, Ir and NiAl, derived from measurements (three are those of functionals that match molecular beams, one of them RPBE), the mean absolute error was 0.41 eV (46% of the mean size) in rev-vdW-DF2, 0.50 (55%) in r²SCAN+rVV10, 0.35 (39%) in optB88-vdW and 0.16 (18%) in RPBE. On average rev-vdW-DF2 put the 7 from the gas 0.56 eV (77%) too low, the 5 splittings on the surface 0.29 eV (31%) too low and the 3 recombinations 0.28 eV (22%) too high. In rev-vdW-DF2, 29 differences between them of over 0.2 eV (0.87 on average) were 58% off, and 86% had the right sign. So rev-vdW-DF2 missed our pass mark (0.2 eV and 25%, with differences under 50% off and 85% right in sign). RPBE met it. Trends between faces are barely tested. No measured case had a halogen, a precursor or a large ligand, or was on Mo or a silicide.", "Against 9 binding energies of H, O and small molecules on Ru, Rh and Ir, derived from measurements, the mean absolute error was 0.33 eV (29% of the mean size) in rev-vdW-DF2, 0.49 (43%) in r²SCAN+rVV10, 0.33 (29%) in optB88-vdW and 0.29 (25%) in RPBE. In rev-vdW-DF2, all of them were too strong. RPBE's error is mostly that of NH₃ and two alkanes, which it binds too weakly or not at all. In rev-vdW-DF2, 7 differences between them of over 0.2 eV (0.61 on average) were 25% off, and 100% had the right sign. So rev-vdW-DF2 missed our pass mark (0.2 eV and 25%, with differences under 50% off and 85% right in sign). Trends between faces are barely tested. No measured case had a halogen, a precursor or a large ligand, or was on Mo or a compound."], "this_network": {"fragments": 42, "steps": {"with a saddle": 51, "with no saddle on their lowest proposed path": 1, "with an estimated top": 1}, "layers": 7}, "how_steps_are_given": "Each functional's list is the reaction energy and the barrier (electronic, in eV), and log10 of the rate constant per second at 200, 300 and 400 °C. All are for the bare face, and count from reactants that lie apart, so crowding changes them. A rate is the constant times each reactant's coverage, and a landing's is for one site at its dose's pressure. The bonds and the prefactor are rev-vdW-DF2's, and the prefactor goes with the electronic barrier at 300 °C. The lists of fastest steps rank only scissions, chosen transfers and desorption, and not additions or most other reverse steps, which may be faster.", "cycle": {"simulation": "rev-vdW-DF2's at 600 °C", "outcome": "self-limited growth, with solid MoC favoured", "its last cycle's balance for each Mo atom, to two figures, without traces but with side reactions, which an endless supply of gas can make huge": "Mo(PhEt)2(g) → Mo(s) + 0.45 PhEt(g) + 1.6 cyclo[C(CHCH2)CHCHCHCHCH](g) + 1.5 H2(g)", "route": "One closed route along that cycle's net flows, for one unit of Mo. Others run beside it, so its net reaction needn't be the balance. On balance this route takes up no H2.", "net": {"reaction": "Mo(PhEt)2(g) → Mo(s) + PhEt(g) + cyclo[C(CHCH2)CHCHCHCHCH](g) + H2(g)", "electronic energy, and free energy at 200, 300 and 400 °C with each gas at 1 bar, in eV": {"rev-vdW-DF2": [0.06, -1.78, -2.12, -2.45], "r²SCAN+rVV10": [-1.62, -1.96, -2.29], "optB88-vdW": [-0.06, -1.9, -2.24, -2.57], "RPBE": [-0.51, -2.34, -2.68, -3.02]}, "by_other_methods": {"about": "Enthalpy at 298 K, partly from measurement. The gases and the solid's free atoms are in each method, in Gaussians, with rev-vdW-DF2's vibrations. The atoms condense by their elements' measured enthalpies of sublimation (CRC Handbook, 2000), and a compound forms from its elements in rev-vdW-DF2. It has no spin–orbit coupling, whose lowering of a heavy atom would put deposition further downhill. No rate or simulation uses it. Against the tabulated enthalpies of 12 reductions of gaseous halides and oxides by H₂, the mean absolute error was 0.46 eV (20% of the mean size) in ωB97M-V, 0.55 (23%) in ωB97M(2) and 0.35 (15%) in CCSD(T). So ωB97M-V missed our pass mark (0.5 eV and 15%). On the 26 reactions by which the slabs' methods were checked, the mean absolute error was 0.72 eV (21% of the mean size) in ωB97M-V, 0.85 (25%) in ωB97M(2) and 0.32 (9.4%) in CCSD(T). On the 3 that burn ligands, the mean absolute error was 1.68 eV (2.7% of the mean size) in ωB97M-V, 1.68 (2.7%) in ωB97M(2) and 0.32 (2.1%) in CCSD(T) (on the 1 that gave a value). No scored case had Rh or Ir.", "enthalpy_at_25_°C_eV": {"CCSD(T)": -0.18, "ωB97M-V": -0.68, "ωB97M(2)": 0.24}}}, "doses": [{"dose": "Mo(PhEt)2", "sum": "Mo(PhEt)2(g) → Mo(s) + PhEt(g) + cyclo[C(CHCH2)CHCHCHCHCH](g) + H2(g)", "steps": [{"step": "Mo(PhEt)2(g) → Mo(PhEt)2*", "rev-vdW-DF2": [-5.75, 0.0, 3.7, 3.6, 3.6], "r²SCAN+rVV10": [-6.38, 0.0, 3.7, 3.6, 3.6], "optB88-vdW": [-5.53, 0.0, 3.7, 3.6, 3.6], "RPBE": [-2.89, 0.0, 3.7, 3.6, 3.6]}, {"step": "Mo(PhEt)2* → Mo(PhEt)* + PhEt*", "rev-vdW-DF2": [-0.47, 0.33, 9.3, 10.0, 10.4], "r²SCAN+rVV10": [-0.58, 0.38, 8.8, 9.6, 10.1], "optB88-vdW": [-0.36, 0.26, 10.0, 10.6, 10.9], "RPBE": [-0.09, 0.27, 9.9, 10.5, 10.9], "bonds_at_the_saddle": "Mo–C 3.25 Å", "log10_prefactor": 12.9}, {"step": "Mo(PhEt)* → Mo(cyclo[C(CHCH3)CHCHCHCHCH])* + H*", "rev-vdW-DF2": [-0.58, 0.34, 10.0, 10.6, 11.0], "r²SCAN+rVV10": [-0.63, 0.43, 9.1, 9.8, 10.4], "optB88-vdW": [-0.69, 0.27, 10.7, 11.2, 11.5], "RPBE": [-0.88, 0.1, 12.5, 12.7, 12.8], "bonds_at_the_saddle": "C–H 1.49 Å", "log10_prefactor": 13.6}, {"step": "Mo(cyclo[C(CHCH3)CHCHCHCHCH])* → Mo* + cyclo[C(CHCH3)CHCHCHCHCH]*", "note": "Its lowest proposed path had no saddle. Any further barrier is the height of a pose on that path over the lowest one.", "rev-vdW-DF2": [-0.19, 10.9, 11.2, 11.4], "r²SCAN+rVV10": [-0.25, 0.2, 11.1, 11.4, 11.6], "optB88-vdW": [-0.11, 0.29, 10.2, 10.6, 10.9], "RPBE": [0.05, 0.45, 8.4, 9.2, 9.7], "log10_prefactor": 13.1}, {"step": "PhEt* → PhEt(g)", "rev-vdW-DF2": [2.62, 2.62, -10.0, -5.0, -1.6], "r²SCAN+rVV10": [3.01, 3.01, -14.1, -8.4, -4.5], "optB88-vdW": [2.41, 2.41, -7.8, -3.2, 0.0], "RPBE": [0.84, 0.84, 9.0, 10.7, 11.8], "log10_prefactor": 18.0}, {"step": "cyclo[C(CHCH3)CHCHCHCHCH]* → cyclo[C(CHCH2)CHCHCHCHCH]* + H*", "rev-vdW-DF2": [-0.49, 0.36, 10.1, 10.5, 10.9], "r²SCAN+rVV10": [-0.61, 0.34, 10.3, 10.7, 11.0], "optB88-vdW": [-0.43, 0.42, 9.4, 10.0, 10.4], "RPBE": [-0.31, 0.41, 9.5, 10.1, 10.5], "bonds_at_the_saddle": "C–H 1.48 Å", "log10_prefactor": 13.7}, {"step": "cyclo[C(CHCH2)CHCHCHCHCH]* → cyclo[C(CHCH2)CHCHCHCHCH](g)", "rev-vdW-DF2": [3.92, 3.92, -22.8, -15.4, -10.2], "r²SCAN+rVV10": [4.44, 4.44, -28.4, -20.0, -14.1], "optB88-vdW": [3.63, 3.63, -19.6, -12.8, -8.0], "RPBE": [1.91, 1.91, -1.4, 2.3, 4.9], "log10_prefactor": 19.1}, {"step": "2 H* → H2*", "rev-vdW-DF2": [1.09, 1.13, 1.6, 3.8, 5.3], "r²SCAN+rVV10": [1.22, 1.23, 0.1, 2.6, 4.3], "optB88-vdW": [1.1, 1.15, 1.4, 3.6, 5.1], "RPBE": [1.1, 1.13, 1.5, 3.7, 5.2], "bonds_at_the_saddle": "H–H 1.11 Å", "log10_prefactor": 13.7}, {"step": "H2* → H2(g)", "rev-vdW-DF2": [0.44, 0.44, 10.3, 11.0, 11.5], "r²SCAN+rVV10": [0.57, 0.57, 8.9, 9.9, 10.5], "optB88-vdW": [0.41, 0.41, 10.6, 11.3, 11.8], "RPBE": [0.27, 0.27, 12.1, 12.5, 12.8], "log10_prefactor": 14.9}, {"step": "Mo* → Mo(s)", "reaction_energy_eV": {"rev-vdW-DF2": -0.52, "r²SCAN+rVV10": -0.58, "optB88-vdW": -0.5, "RPBE": -0.5}}]}]}, "competing_reactions": {"fastest_steps_of_each_reactant_and_ligand": {"Mo(PhEt)2*": [{"step": "Mo(PhEt)2* → Mo(PhEt)* + PhEt*", "values": "as above"}, {"step": "Mo(PhEt)2* → Mo(cyclo[C(CHCH3)CHCHCHCHCH])(PhEt)* + H*", "rev-vdW-DF2": [-0.76, 0.42, 9.4, 9.9, 10.3], "r²SCAN+rVV10": [-0.94, 0.43, 9.2, 9.8, 10.2], "optB88-vdW": [-0.68, 0.51, 8.4, 9.1, 9.6], "RPBE": [-0.1, 0.77, 5.7, 6.8, 7.7], "bonds_at_the_saddle": "C–H 1.57 Å", "log10_prefactor": 13.6}, {"step": "Mo(PhEt)2* → Mo(PhEt)2(g)", "rev-vdW-DF2": [5.75, 5.75, -44.2, -33.4, -25.8], "r²SCAN+rVV10": [6.38, 6.38, -50.9, -38.9, -30.5], "optB88-vdW": [5.53, 5.53, -41.9, -31.5, -24.2], "RPBE": [2.89, 2.89, -13.7, -8.2, -4.4], "log10_prefactor": 17.2}], "H2*": [{"step": "H2* → 2 H*", "rev-vdW-DF2": [-1.09, 0.04, 13.0, 13.1, 13.1], "r²SCAN+rVV10": [-1.22, 0.01, 13.0, 13.1, 13.1], "optB88-vdW": [-1.1, 0.05, 13.0, 13.1, 13.1], "RPBE": [-1.1, 0.03, 13.0, 13.1, 13.1], "bonds_at_the_saddle": "H–H 1.11 Å", "log10_prefactor": 13.4}, {"step": "H2* → H2(g)", "values": "as above"}], "PhEt*": [{"step": "PhEt* → cyclo[C(CHCH3)CHCHCHCHCH]* + H*", "rev-vdW-DF2": [-0.94, 0.18, 11.9, 12.1, 12.3], "r²SCAN+rVV10": [-1.07, 0.19, 11.8, 12.0, 12.2], "optB88-vdW": [-0.92, 0.19, 11.9, 12.1, 12.2], "RPBE": [-0.8, 0.29, 10.8, 11.2, 11.5], "bonds_at_the_saddle": "C–H 1.44 Å", "log10_prefactor": 13.7}, {"step": "PhEt* → PhEt(g)", "values": "as above"}]}, "the_precursor_alone": {"about": "One dose and purge of the precursor on the clean face at 400 °C, in rev-vdW-DF2's simulation.", "gases_given_off_less_taken_up_per_nm2": {"H2(g)": 7.8, "Mo(PhEt)2(g)": -0.78}, "left_on_each_nm2": {"C2*": 5.0, "C*": 2.4}, "one_of_its_routes": "Mo(PhEt)2(g) → Mo(s) + 10 H2(g) + 8 C2*", "steps": [{"step": "Mo(PhEt)2(g) → Mo(PhEt)2*", "values": "as above"}, {"step": "Mo(PhEt)2* → Mo(PhEt)* + PhEt*", "values": "as above"}, {"step": "Mo(PhEt)* → Mo(cyclo[C(CHCH3)CHCHCHCHCH])* + H*", "values": "as above"}, {"step": "Mo(cyclo[C(CHCH3)CHCHCHCHCH])* → Mo* + cyclo[C(CHCH3)CHCHCHCHCH]*", "values": "as above"}, {"step": "PhEt* → cyclo[C(CHCH3)CHCHCHCHCH]* + H*", "values": "as above"}, {"step": "cyclo[C(CHCH3)CHCHCHCHCH]* → cyclo[C(CHCH2)CHCHCHCHCH]* + H*", "times": "2", "values": "as above"}, {"step": "cyclo[C(CHCH2)CHCHCHCHCH]* → cyclo[C(CHCH)CHCHCHCHCH]* + H*", "times": "2", "rev-vdW-DF2": [-0.24, 0.84, 6.2, 7.5, 8.4], "r²SCAN+rVV10": [-0.31, 0.88, 5.8, 7.2, 8.1], "optB88-vdW": [-0.19, 0.97, 4.9, 6.4, 7.4], "RPBE": [-0.16, 1.17, 2.8, 4.6, 5.9], "bonds_at_the_saddle": "C–H 1.72 Å", "log10_prefactor": 14.9}, {"step": "cyclo[C(CHCH)CHCHCHCHCH]* → cyclo[C(CHCH)CCHCHCHCH]* + H*", "times": "2", "rev-vdW-DF2": [-0.2, 0.78, 6.3, 7.4, 8.2], "r²SCAN+rVV10": [-0.21, 0.84, 5.6, 6.9, 7.8], "optB88-vdW": [-0.09, 0.94, 4.6, 6.0, 7.0], "RPBE": [0.13, 1.14, 2.4, 4.3, 5.6], "bonds_at_the_saddle": "C–H 1.62 Å", "log10_prefactor": 14.3}, {"step": "cyclo[C(CHCH)CCHCHCHCH]* → cyclo[C(CHCH)CCCHCHCH]* + H*", "times": "2", "rev-vdW-DF2": [-0.97, 0.15, 12.4, 12.6, 12.7], "r²SCAN+rVV10": [-1.05, 0.16, 12.4, 12.5, 12.7], "optB88-vdW": [-0.99, 0.18, 12.1, 12.3, 12.5], "RPBE": [-1.05, 0.16, 12.4, 12.6, 12.7], "bonds_at_the_saddle": "C–H 1.44 Å", "log10_prefactor": 13.9}, {"step": "cyclo[C(CHCH)CCCHCHCH]* → cyclo[C(CHC)CCCHCHCH]* + H*", "times": "2", "rev-vdW-DF2": [-0.5, 0.44, 9.8, 10.4, 10.9], "r²SCAN+rVV10": [-0.57, 0.49, 9.3, 10.0, 10.6], "optB88-vdW": [-0.52, 0.46, 9.6, 10.3, 10.8], "RPBE": [-0.54, 0.47, 9.5, 10.2, 10.7], "bonds_at_the_saddle": "C–H 1.68 Å", "log10_prefactor": 14.3}, {"step": "cyclo[C(CHC)CCCHCHCH]* → cyclo[C(CC)CCCHCHCH]* + H*", "times": "2", "rev-vdW-DF2": [-0.19, 1.03, 3.6, 5.3, 6.5], "r²SCAN+rVV10": [-0.28, 1.06, 3.2, 5.0, 6.2], "optB88-vdW": [-0.2, 1.04, 3.4, 5.2, 6.4], "RPBE": [-0.18, 1.07, 3.0, 4.9, 6.1], "bonds_at_the_saddle": "C–H 1.68 Å", "log10_prefactor": 14.3}, {"step": "cyclo[C(CC)CCCHCHCH]* → CCHCHCHC(C)CC*", "times": "2", "rev-vdW-DF2": [0.15, 0.88, 4.9, 6.4, 7.5], "r²SCAN+rVV10": [0.03, 0.86, 5.1, 6.6, 7.7], "optB88-vdW": [0.21, 0.97, 4.0, 5.7, 6.9], "RPBE": [0.88, 4.9, 6.4, 7.5], "bonds_at_the_saddle": "C–C 2.07 Å", "log10_prefactor": 14.2}, {"step": "CCHCHCHC(C)CC* → CCHCHCHCC* + C2*", "times": "2", "rev-vdW-DF2": [-0.79, 0.34, 9.9, 10.5, 11.0], "r²SCAN+rVV10": [-0.86, 0.36, 9.7, 10.3, 10.8], "optB88-vdW": [-0.79, 0.35, 9.8, 10.4, 10.9], "RPBE": [-0.87, 0.34, 9.8, 10.5, 10.9], "bonds_at_the_saddle": "C–C 1.95 Å", "log10_prefactor": 13.5}, {"step": "CCHCHCHCC* → CCCHCHCC* + H*", "times": "2", "rev-vdW-DF2": [-0.13, 0.95, 4.9, 6.4, 7.4], "r²SCAN+rVV10": [-0.28, 1.01, 4.2, 5.8, 7.0], "optB88-vdW": [-0.16, 1.0, 4.4, 5.9, 7.1], "RPBE": [-0.32, 1.06, 3.7, 5.4, 6.6], "bonds_at_the_saddle": "C–H 1.71 Å", "log10_prefactor": 14.7}, {"step": "CCCHCHCC* → CCCHCCC* + H*", "times": "2", "rev-vdW-DF2": [0.08, 1.0, 3.7, 5.3, 6.5], "r²SCAN+rVV10": [0.0, 1.02, 3.5, 5.2, 6.3], "optB88-vdW": [0.1, 1.1, 2.7, 4.5, 5.7], "RPBE": [0.23, 1.23, 1.3, 3.4, 4.8], "bonds_at_the_saddle": "C–H 1.52 Å", "log10_prefactor": 14.2}, {"step": "CCCHCCC* → CHCCC* + C2*", "times": "2", "rev-vdW-DF2": [-0.64, 0.66, 7.1, 8.1, 8.9], "r²SCAN+rVV10": [-0.7, 0.68, 6.9, 8.0, 8.8], "optB88-vdW": [-0.49, 0.84, 5.2, 6.6, 7.6], "RPBE": [-0.47, 0.85, 5.1, 6.5, 7.5], "bonds_at_the_saddle": "C–C 1.93 Å", "log10_prefactor": 14.0}, {"step": "CHCCC* → CHC* + C2*", "times": "2", "rev-vdW-DF2": [-0.75, 0.38, 9.3, 10.0, 10.5], "r²SCAN+rVV10": [-0.92, 0.38, 9.3, 10.0, 10.5], "optB88-vdW": [-0.83, 0.37, 9.4, 10.1, 10.5], "RPBE": [-0.84, 0.39, 9.2, 9.9, 10.4], "bonds_at_the_saddle": "C–C 1.95 Å", "log10_prefactor": 13.3}, {"step": "CHC* → C2* + H*", "times": "2", "rev-vdW-DF2": [-0.21, 0.73, 6.6, 7.7, 8.6], "r²SCAN+rVV10": [-0.31, 0.73, 6.5, 7.7, 8.5], "optB88-vdW": [-0.24, 0.76, 6.2, 7.4, 8.3], "RPBE": [-0.24, 0.77, 6.1, 7.3, 8.2], "bonds_at_the_saddle": "C–H 1.43 Å", "log10_prefactor": 14.1}, {"step": "2 H* → H2*", "times": "10", "values": "as above"}, {"step": "H2* → H2(g)", "times": "10", "values": "as above"}, {"step": "Mo* → Mo(s)", "values": "as above"}]}, "by_thermodynamics": {"about": "Each reactant's most favourable overall reaction by itself or with the film, whatever its rate, among the calculated solids and this network's gases, by rev-vdW-DF2's free energy at 300 °C.", "Mo(PhEt)2": {"reaction": "31 Mo(s) + Mo(PhEt)2(g) → 16 Mo2C(s) + 10 H2(g)", "electronic energy, and free energy at 200, 300 and 400 °C with each gas at 1 bar, in eV": {"rev-vdW-DF2": [-8.81, -16.41, -17.45, -18.54], "r²SCAN+rVV10": [-7.02, -14.62, -15.66, -16.75], "optB88-vdW": [-8.04, -15.63, -16.67, -17.76], "RPBE": [-4.61, -12.21, -13.25, -14.34]}, "agreement": "The functionals agree on the sign at 300 °C, where they differ by up to 4.20 eV, or 27% of its mean size."}, "H2": "none"}, "decomposition_in_the_gas": {"method": "Single points in Gaussian bases in our DFT code, on PBE0-D3(BJ) structures, for the single steps that a search with the learned potential OrbMol-v2 found likeliest. Saddles have transition-state theory's rates, and bonds that break without one a ceiling, from rejoining at every collision. The rates are for 10 Pa of the vapour in 100 Pa of N2, and are forward ones alone, so less is lost where the products rejoin. Surfaces, chains and routes of several steps aren't counted, and can be far faster. Against 5 measured rates of silanes' and aluminium alkyls' eliminations at high pressure, the rates were off by a mean factor of 18.1 in ωB97M-V, 19.8 in PBE0-D3(BJ) and 86.0 in r²SCAN-D4. As free-energy barriers, in ωB97M-V, 8 differences between them of over 0.2 eV (0.68 on average) were 29% off, and 100% had the right sign. So ωB97M-V missed our pass mark (tenfold, with differences under 50% off and 85% right in sign). No transition metal's rate was checked, nor the slowing at low pressure. These rates aren't in the simulation.", "Mo(PhEt)2": {"fastest_at_400_°C": "Mo(PhEt)2 → Mo(cyclo[C(CH2)CHCHCHCHCH])(PhEt) + CH3", "log10 of a ceiling on the calculated channels' forward rate per second at 200, 300 and 400 °C": {"ωB97M-V": [-14.9, -8.8, -4.5], "PBE0-D3(BJ)": [-14.3, -8.4, -4.2], "r²SCAN-D4": [-11.4, -6.0, -2.1], "ωB97M(2)": [-17.5, -11.0, -6.4]}}, "H2": {"fastest_at_400_°C": "H2 → 2 H", "log10 of a ceiling on the calculated channels' forward rate per second at 200, 300 and 400 °C": {"ωB97M-V": [-39.8, -31.6, -25.8], "PBE0-D3(BJ)": [-38.0, -30.1, -24.5], "r²SCAN-D4": [-39.4, -31.3, -25.6], "ωB97M(2)": [-39.8, -31.6, -25.8], "CCSD(T)": [-40.2, -31.9, -26.1]}}}}, "simulated_growth": {"about": "Simulated every 25 °C. Growth is the metal's atoms a nm² in the last cycle, and counts from 0.15. It's unlimited, as in chemical vapour deposition, if it's over 30 or if a dose of the precursor by itself still deposits over a quarter as much after 200 to 1,900 s of it, on the shared steps, which lack any traps or routes that this cycle's add. That deposit may then still be changing, by tenfold or more. What one reactant deposits otherwise is named at about that share, and etching is a net loss of the metal. Such rates assume an endless supply of gas. Self-limited growth needn't be saturated, since the cycle may clear the residues that stop a reactant by itself. A window is where growth is self-limited, the metal's share of the deposit is within 9 at.% of the film's, the precursor doesn't go on depositing with its residues, and no foreign solid is named. One is named only if it's favoured at the end of every dose (in unlimited growth, of the precursor's), among the elements and the incomplete set of compounds, nearly all binary, that were calculated. The face also has to hold over one atom a nm² of each of its foreign elements, even if only in whole ligands, so a solid may be favoured within a window too. Of several, the one that gains most for each of its atoms is named, though another may be more stable. All four functionals put every checked deposition from a halide, a carbonyl or RuO4 too far uphill, by about half of its enthalpy's mean size, so a lack of growth, or etching, may be false even where they agree.", "doubt": "In the model all sites are alike, and each fragment and top has the best place that was found, so on this face every site can act as the step's edge, and the terraces have no paths of their own. As the precursor lands, a ligand already lets go of much of its hold on the metal, so its binding includes that, and its first barriers aren't those of the whole molecule. Whether a search finds such a form is partly chance, and can make similar precursors' binding differ by over 2 eV. The precursor's carbon has no sink in the model's main runs, so any that stays shuts the face, and limits the growth by assumption. A lack of deposition by the precursor alone, or a window's upper end, is therefore no sign that it's stable. Only bare C atoms and chains become graphite, so any other fragments can jam the face, and delay that by over 100 K. Growth counts as self-limited at 525 °C in RPBE, though it's unlimited at a lower temperature. Only thresholds tell the two apart, so it may still rise in step with the dose. Near or below the simulated amounts of C*, DFT's layers rebuild the face or react, so their saturation is unsure, and a real face may go on reacting.", "rev-vdW-DF2": {"°C": [100, 150, 200, 250, 300, 350, 400], "Mo in a cycle": [0, 0, 0, 0, 0, 0, 0], "Mo from the precursor alone, with no sink for its carbon": [0, 0, 0, 0, 0, 0], "Mo from the precursor alone, if its residues can form solids, and its carbon graphite, with no barrier": [0, 0, 2.3, 120000, 120000], "still_changing_in_the_last_cycle": "475 to 525 °C", "C left in broken ligands by its first dose": [16, 12]}, "r²SCAN+rVV10": {"°C": [100, 150, 200, 250, 300, 350, 400], "Mo in a cycle": [0, 0, 0, 0, 0, 0], "Mo from the precursor alone, with no sink for its carbon": [0, 0, 0.0057, 0, 0, 0, 0], "Mo from the precursor alone, if its residues can form solids, and its carbon graphite, with no barrier": [0, 0], "at_400_°C_where_the_cycles_give_no_growth": {"most_limiting_step": "Mo(PhEt)2* → Mo(PhEt)* + PhEt*, in the dose and purge of Mo(PhEt)2. Its barrier on the bare face is 0.38 eV. Made ten times faster both ways, it raises the growth a few cycles later from 0.0065 to 0.026, the most of 23 tried that pile up no residue. Over the last 20 of 200 more cycles the mean growth is 0.026 with that haste, and 0.0065 without."}}, "optB88-vdW": {"°C": [100, 150, 200, 250, 300, 350, 400], "Mo in a cycle": [0, 0, 0, 0, 0, 0, 0], "Mo from the precursor alone, with no sink for its carbon": [0, 0.0067, 0, 0, 0, 0, 0], "the same if its residues can form solids": [0, 0.0067, 0, 0, 0, 0], "Mo from the precursor alone, if its residues can form solids, and its carbon graphite, with no barrier": [0, 120000], "still_changing_in_the_last_cycle": "500 °C", "C left in broken ligands by its first dose": [17, 16, 12], "at_400_°C_where_the_cycles_give_no_growth": {"left_on_each_nm2": {"C2*": 3.9, "C*": 3.4}}}, "RPBE": {"outcomes": {"50 °C": "unlimited growth", "75 to 125 °C": "no growth of Mo, with solid Mo2C favoured", "150 to 275 °C": "no growth of Mo, with solid C favoured", "300 °C": "no growth of Mo, with solid C favoured; the precursor by itself deposits more if its residues can form Mo2C", "325 to 500 °C": "no growth of Mo, with solid Mo2C favoured; the precursor by itself deposits more if its residues can form Mo2C", "525 °C": "self-limited growth, with solid Mo2C favoured; the precursor by itself deposits more if its residues can form Mo2C", "550 to 650 °C": "unlimited growth, with solid Mo2C favoured; the precursor by itself deposits more if its residues can form Mo2C"}, "°C": [100, 150, 200, 250, 300, 350, 400], "Mo in a cycle": [0, 0, 0, 0, 0, 0, 0], "Mo from the precursor alone, with no sink for its carbon": [0, 0, 0, 0, 0, 0, 0], "the same if its residues can form solids": [0, 0, 0, 0, 34000, 68000, 120000], "Mo from the precursor alone, if its residues can form solids, and its carbon graphite, with no barrier": [0, 150000, 140000, 130000, 120000, 0, 120000], "still_changing_in_the_last_cycle": "50 and 525 °C", "earlier_cycles_that_did_grow_where_the_last_doesn't,_if_ten_or_more": {"75 °C": 28}, "C left in broken ligands by its first dose": [15, 15]}}, "one_simulated_cycle": {"about": "Only the largest amounts are given.", "doses": [{"dose": "Mo(PhEt)2", "gases_given_off_less_taken_up": {"H2(g)": 0.31, "cyclo[C(CHCH2)CHCHCHCHCH](g)": 0.3, "PhEt(g)": 0.087}, "left_after_its_purge": {"C*": 5.8, "C2*": 2.0, "Mo*": 0.05}}, {"dose": "H2", "left_after_its_purge": {"C*": 5.8, "C2*": 1.9, "Mo*": 0.05}}]}, "simulated_window_up_to_400_°C": {"rev-vdW-DF2": "none", "r²SCAN+rVV10": "none", "optB88-vdW": "none", "RPBE": "none", "agreement": "No functional has one.", "rev-vdW-DF2, if every adsorbate crowds every other": "none"}}